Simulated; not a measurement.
{"formula": "CoFe2Se4", "space_group": "Cm", "property": "magnetic ground state among collinear orders", "method": {"name": "r²SCAN", "program": "dft", "known_error": "On metals of V to Ni other than oxides and halides in our tests, it told rightly whether a magnet has a net moment or is an antiferromagnet in 82 of 96, made strong magnets' net moments 14% too large on average, and gave moments to 13 of 22 that have no magnetic order. Its competing phases and elements may have used any of our builds. Put on one zero, their energies agreed within 0.13 meV per atom in nine of ten, but about one magnetic run in fifty ended in another state."}, "notes": ["The moments are spins alone, and a site's is that within a sphere whose radius is about 0.4 of its atom's shortest bond.", "A label such as Fe1 counts that element's sites, in the structure's order.", "The polarisation is averaged over about 0.1 eV.", "Moments that are too large can reverse the polarisation's sign, as they do in iron.", "In our tests r²SCAN made most magnetic metals' net moments too large, a few by over half. A weak moment can be several times too large, and even a large one may not be real.", "Without a U, r²SCAN can turn an insulating sulfide or selenide with moments into a metal, as r²SCAN did GaV₄S₈ in our tests, though most such metals had no gap in HSE06 either."], "caution": "Some of these results are doubtful; see the notes after them.", "structure": {"cell": {"a": 12.891, "b": 3.554, "c": 6.132, "beta": 116.54}, "sites": [["Co", "2a", 0, 0, 0], ["Fe", "2a", 0.2583, 0, 0.2977], ["Fe", "2a", 0.5161, 0, 0.6043], ["Se", "2a", 0.1447, 0, 0.851], ["Se", "2a", 0.3739, 0, 0.7561], ["Se", "2a", 0.6198, 0, 0.3131], ["Se", "2a", 0.8973, 0, 0.2706]], "relaxed_in": "r²SCAN", "starting_structure": "a calculated one from the Alexandria database"}, "values": {"magnetic_order": "ferrimagnetic", "kind_of_order_is_decided_in_this_method": true, "net_moment_μB_per_formula_unit": 1.04, "magnetisation_T": 0.097, "site_moments_μB": {"Co": 1.29, "Fe1": -3.31, "Fe2": 3.22, "Se2": -0.04, "Se3": -0.1}, "spin_polarisation_at_fermi_level_percent": 70, "list_of_orders_from_another_structure_or_filling": [{"order": "the ground state's order (spins opposed in all of the Co–Fe1 pairs at 3.00 Å, all of the Fe1–Fe2 pairs at 3.00 Å, none of the Co–Fe2 pairs at 4.03 Å and all of the Co–Fe1 pairs at 4.65 Å)", "energy_meV_per_magnetic_atom": -176}, {"order": "spins opposed in all of the Co–Fe1 pairs at 3.00 Å, all of the Fe1–Fe2 pairs at 3.00 Å, all of the Co–Fe2 pairs at 4.03 Å and all of the Co–Fe1 pairs at 4.65 Å", "energy_meV_per_magnetic_atom": -132}, {"order": "spins opposed in all of the Co–Fe1 pairs at 3.00 Å, none of the Fe1–Fe2 pairs at 3.00 Å, half of the Co–Fe2 pairs at 4.03 Å and none of the Co–Fe1 pairs at 4.65 Å (0.9 μB on Co)", "energy_meV_per_magnetic_atom": -71}, {"order": "parallel spins", "energy_meV_per_magnetic_atom": 0}, {"order": "Co opposed to Fe (spins opposed in all of the Co–Fe1 pairs at 3.00 Å, none of the Fe1–Fe2 pairs at 3.00 Å, all of the Co–Fe2 pairs at 4.03 Å and all of the Co–Fe1 pairs at 4.65 Å) (0.9 μB on Co)", "energy_meV_per_magnetic_atom": 2.6}]}, "ground_state": {"method": "r²SCAN", "program": "dft", "energy_above_hull_meV_per_atom": 91}, "notes_on_the_results": {"notes": ["By their coarse meshes of k-points, the list's energies can be several meV off.", "The runs in the list of orders had another structure, spin state or filling of the orbitals than the ground state, so their energies don't measure the coupling of its spins.", "Spins are opposed in all of the Co–Fe1 pairs at 3.00 Å and in all of the Fe1–Fe2 pairs at 3.00 Å.", "This is the lowest state found from 40 collinear starts. The list's distances and energies, per Co or Fe atom, are from rougher runs with fewer k-points, on one structure close to the final one. With the two compared states relaxed and with the full k-points, this state lies 126 meV per Co or Fe atom below parallel spins. The list leaves out further states, from −67 up.", "Parallel spins gain 22 meV per Co or Fe atom when they are relaxed from the opposed order's symmetrised structure and larger moments. That shifts atoms by up to 0.19 Å, and the gain includes any tilts or other moves that come with it. The comparison of the orders is with that state."]}}